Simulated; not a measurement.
{"formula": "Pb2(IO3)(PO4)", "space_group": "P2_1/c", "property": "effective masses", "method": {"name": "r²SCAN without spin–orbit coupling or phonons, as the bare bands' conductivity masses, averaged over each edge's carriers at 300 K", "program": "The DFT code and BoltzTraP2 26.3.1"}, "notes": ["A carrier's mass is the harmonic mean over directions.", "The distance to the next band is the least at one k-point, among the states within 0.1 eV of the edge.", "Spin–orbit coupling on its heavy atoms can change the masses markedly.", "Coordinates of k are in the reciprocal axes of the conventional cell.", "The remaining notes are on the crystal's structure and ground state.", "The gap in r²SCAN is typically 20 to 30% too narrow, by our tests.", "With spin–orbit coupling a gap in r²SCAN is usually too narrow, so it needn't be nearer the real one than the gap without."], "caution": "Some of these results are doubtful; see the notes after them.", "values": {"electron_mass_mₑ": 1.5, "electron_masses_by_direction_mₑ": {"along b": 1.0, "at 4° from a": 1.1, "at 4° from the normal to the ab plane": 12}, "electron_density_of_states_mass_mₑ": 2.6, "effective_density_of_conduction_states_at_300_K_per_cm3": 1.1e+20, "conduction_bottom_at": "near k = (0.45, 0, −0.37)", "distance_to_the_next_conduction_band_eV": 0.0, "hole_mass_mₑ": 4.2, "hole_masses_by_direction_mₑ": {"at 6° from a": 2.3, "along b": 4.6, "at 6° from the normal to the ab plane": 17}, "hole_density_of_states_mass_mₑ": 8.7, "effective_density_of_valence_states_at_300_K_per_cm3": 6.4e+20, "valence_top_at": "zone-boundary point k = (0.5, 0, 0)", "distance_to_the_next_valence_band_eV": 0.0}, "structure": {"cell": {"a": 7.348, "b": 6.86, "c": 13.782, "beta": 107.08}, "sites": [["Pb", "4e", 0.1201, 0.1611, 0.2088], ["Pb", "4e", 0.2684, 0.6334, 0.0479], ["P", "4e", 0.2142, 0.1558, 0.9963], ["I", "4e", 0.3686, 0.6281, 0.32], ["O", "4e", 0.0755, 0.1978, 0.5248], ["O", "4e", 0.1368, 0.0846, 0.8863], ["O", "4e", 0.1793, 0.5485, 0.2058], ["O", "4e", 0.2217, 0.6731, 0.8463], ["O", "4e", 0.2418, 0.513, 0.5736], ["O", "4e", 0.4075, 0.2406, 0.5126], ["O", "4e", 0.4928, 0.2604, 0.2486]], "relaxed_in": "r²SCAN", "starting_structure": "a measured one from the Crystallography Open Database"}, "ground_state": {"method": "r²SCAN", "program": "dft", "energy_above_hull_meV_per_atom": 0, "magnetic_order": "none"}, "notes_on_the_results": {"notes": ["The valence band comes within 0.02 eV of its top at a point near k = (0.45, 0, −0.37) too.", "The remaining notes are on the crystal's structure and ground state.", "The ground state's band edges weren't searched for again with spin–orbit coupling, so its gap with that may be too wide."], "on_the_method": {"known_error": "We have no test on bands as narrow as its holes', whose masses depend strongly on the functional, and whose real carriers often hop as small polarons."}}, "run_times": {"this_property": ["r²SCAN single point with band energies, 7 runs (44 atoms, 18 k-points): from 11 s (bands at 1 k-point) to 2.0 min (bands at 320 k-points) on 16 vCPUs (AMD EPYC), summing to 7.0 min.", "BoltzTraP2, band interpolation and Boltzmann transport (44 atoms, 12 bands, 467 irreducible k-points): 17 s on 4 vCPUs (Intel Xeon).", "Together these used 1.9 vCPU-hours."]}}